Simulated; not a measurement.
{"formula": "Y5SbTe5", "space_group": "C2/m", "property": "optical response and colour of a metal", "method": {"name": "r²SCAN+rVV10", "program": "dft", "known_error": "In our tests on 21 metals, its reflectance near 633 nm missed the measured one by 4 percentage points in the median, but by 19 to 28 in copper, TiN and AuAl₂, and in an earlier test by 38 in VN."}, "notes": ["The spectrum is that of independent particles, without local fields or spin–orbit coupling. The free electrons' damping isn't calculated, but taken as 0.1 eV. The transitions between bands are smeared by 0.1 eV, and their lifetimes, which would smooth peaks and dips, are left out.", "A reflectance is a flat surface's at normal incidence, and the colour is that of its mirror reflection in daylight. They and ε are means over polarisations. The film is free-standing and has that mean ε, and the sunlight is AM1.5G. The sphere is far smaller than the wavelength, and a value for a range is a mean over photon energy.", "The lowest plasmon is taken as the first energy at which ε₁ rises through zero with an ε₂ under 2, or under 5 if that zero is sharp. The strongest peak of energy loss can lie far higher."], "structure": {"cell": {"a": 13.679, "b": 6.145, "c": 8.643, "beta": 108.38}, "sites": [["Y", "2a", 0, 0, 0], ["Y", "4i", 0.3368, 0, 0.1689], ["Y", "4i", 0.3374, 0, 0.6684], ["Sb", "2b", 0, 0.5, 0], ["Te", "2d", 0, 0.5, 0.5], ["Te", "4i", 0.1648, 0, 0.3372], ["Te", "4i", 0.1658, 0, 0.8289]], "relaxed_in": "r²SCAN+rVV10", "starting_structure": "a calculated one from the Alexandria database"}, "values": {"unscreened_plasma_energy_of_free_electrons_eV": 3.39, "least_unscreened_plasma_energy_over_polarisations_eV": 2.97, "polarisation_of_plasmon_and_onset": "in the direction in which the crystal conducts best", "lowest_plasmon_eV": 1.27, "interband_onset_eV": null, "width_of_clear_window_above_plasmon_eV": 0.36, "reflectance_percent": {"450 nm": 32, "550 nm": 25, "633 nm": 22, "650 nm": 22}, "permittivity_at_633_nm": {"ε1": 6.8, "ε2": 2.8}, "interband_ε2": {"0.5 eV": 4.9, "0.75 eV": 11, "1 eV": 3.9, "1.25 eV": 1.8, "1.5 eV": 1.1, "2 eV": 2.7, "3 eV": 7.8, "5 eV": 8.7}, "colour_CIELAB": {"L*": 57, "a*": -1, "b*": -9, "C*": 9}, "sunlight_absorbed_by_an_opaque_piece_percent": 66, "daylight_through_a_10_nm_film_percent": 64, "width_of_hyperbolic_range_eV": 0.0, "absorption_of_a_small_sphere_in_water_um2_per_um3": {"400 to 700 nm": 7.5, "700 to 1350 nm": 15}, "mean_interband_ε2_from_800_to_2500_nm": 4.7}, "ground_state": {"method": "r²SCAN+rVV10", "program": "dft", "energy_above_hull_meV_per_atom": 0, "magnetic_order": "none"}, "notes_on_the_results": {"notes": ["The free electrons' plasma energy is 3.39 eV (3.7 along b, 3.5 at 37° from c and 3.0 at 19° from a). The plasmon is given for light polarised in the direction in which the crystal conducts best. With the transitions between bands, the lowest plasmon lies at 1.27 eV, where that polarisation's ε₁ rises through zero and ε₂, with the free electrons' part, is 1.2.", "Up to 8 eV, the mean ε₂ of the transitions between bands has local peaks of 11 at 0.7 eV and 9.0 at 3.4 eV. For light polarised in the direction in which the crystal conducts best, the ε₂ of the transitions between bands is already over 1 at 0.3 eV, the lowest energy that is looked at, so no onset is given. But it falls under 1 higher up. Counting only energies below 5 eV, it stays there longest from 0.95 eV, and that stretch ends at 1.63 eV. It stays under 1 from the plasmon up to 1.63 eV, which is a clear window of 0.36 eV.", "At 633 nm, depending on the polarisation, the reflectance runs from 21 to 23%, a contrast of 2 points.", "Between 0.5 and 5 eV, a small sphere of it in water absorbs with its most prominent peak at 1.11 eV, where its cross-section for each volume is 41 μm² per μm³ and ε is −3.2 + 1.7i for the polarisation that absorbs most. The sphere's plasmon needs ε₁ near −3.5 and a small ε₂.", "From 5.87 eV to 6.27 eV, ε₁ is negative for one polarisation and positive for another, and that is the widest of several such stretches. But to count as hyperbolic it has to be larger in size than ε₂ in both, and no such range is 0.05 eV wide. Within that stretch it comes nearest at 5.96 eV, where ε is −0.36 + 7.6i along b and 0.39 + 7.9i at 39° from a."]}, "run_times": {"this_property": ["r²SCAN+rVV10 single point with independent-particle optics (11 atoms, 200 k-points, 100-point k-mesh for the optics, 195 bands, k·p interpolation between the k-points): 64 s on 16 vCPUs (AMD EPYC)."]}}